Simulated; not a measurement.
{"formula": "BaSiF6", "space_group": "R-3m", "property": "point defect", "of": {"defect": "S on F's site"}, "method": {"name": "r²SCAN supercell at one k-point, searched from several starting structures in PBEsol, corrected for its size, and set against HSE06's band edges", "program": "VASP 6.6.1, with our DFT code for the band edges and the permittivity, and pydefect 0.10.1 for the correction", "known_error": "Twenty-four acceptors' levels were 0.26 eV from measured ones on average, and mostly too deep; formation energies were 0.5 eV off for Schottky and Frenkel pairs, nearly all in halides, and a like calculation of neutral oxygen vacancies was 0.8 eV off."}, "notes": ["Charges from +3 to −1 were calculated, in a supercell of 64 atoms whose images lie 9.5 Å apart. There, at one mean-value k-point, away from Γ, VASP relaxed 17 defect structures with PBEsol, and then, with r²SCAN, the best at each charge that the defect held. A relaxation stops, often at its first step in the second functional, once it is predicted to gain under 4 meV more in the first or 8 meV in the second, and that gain is counted. One that runs out of steps may have up to 50 meV left. The size correction (after Kumagai and Oba) uses a static permittivity of 7.1 to 7.4 by axis.", "The remaining notes are on the crystal's structure and ground state.", "The gap of a halide in r²SCAN is typically 25 to 35% too narrow, by our tests."], "caution": "Some of these results are doubtful; see the notes after them.", "structure": {"cell": {"a": 7.199, "c": 6.981}, "sites": [["Ba", "3a", 0, 0, 0], ["Si", "3b", 0, 0, 0.5], ["F", "18h", 0.1099, 0.8901, 0.643]], "relaxed_in": "r²SCAN", "starting_structure": "a measured one from the Crystallography Open Database"}, "values": {"stable_charges": null, "transition_levels": null, "formation_energy_with_fermi_level_at_valence_band_top_eV": null, "formation_energy_with_fermi_level_in_mid_gap_eV": null}, "ground_state": {"method": "r²SCAN", "program": "our DFT code", "energy_above_hull_meV_per_atom": 0, "magnetic_order": "none"}, "notes_on_the_results": {"notes": ["The band edges are HSE06's, by our DFT code, 10.2 eV apart. Aligned by the mean electrostatic potential, HSE06's valence-band top lies 1.15 eV below r²SCAN's, and its conduction-band bottom 0.25 eV above r²SCAN's, whose gap is 8.77 eV with the supercell's settings. Unless it is said below, a deep level stays put while those edges move, so its depth changes by that edge's shift.", "The defect's levels aren't settled, since at a charge of +2 the whole cell rearranged. Started from the same rearrangement, the perfect supercell gains nothing that matters in PBEsol, so the rearrangement is the defect's own, and reaches too far for this cell.", "The study goes on without counting those runs of the defect, so none of the numbers below is settled. That leaves no calculated state at a charge of +2, though one there may be stable. It may lie far lower, so any formation energy below may be far too high, and any charge beyond those that were calculated is a guess. As the Fermi level rises through the gap, the defect's charge goes from +3 to +1, then 0, then −1. (+3/+1) isn't settled: at a charge of +2, a state that holds its electron may be missing. Whatever that state's energy, the charges +3 and +1 cross 2.09 eV above the valence-band top and 8.07 eV below the conduction-band bottom. The charge of +1 may not be stable at all, since the state at a charge of +2 may lie lower. (+1/0) lies 3.34 eV above the valence-band top and 6.83 eV below the conduction-band bottom. (0/−1) lies 5.42 eV above the valence-band top and 4.74 eV below the conduction-band bottom. A missing state could only deepen the acceptor level.", "At a charge of −1, it has 1 Si at 2.09 Å and 2 Ba at 2.84 to 2.87 Å, where F had 1 Si at 1.69 Å and 2 Ba at 2.79 to 2.84 Å, and lies 0.3 Å off the site. At a charge of 0, with one unpaired electron and 83% of the atoms' spin on one S, it has 1 Si at 2.17 Å and 2 Ba at 2.92 to 3.01 Å, where F had 1 Si at 1.69 Å and 2 Ba at 2.79 to 2.84 Å, and lies 0.3 Å off the site. At a charge of +1, it has 1 F at 1.71 Å, where F had 1 Si at 1.69 Å (of which 1 Si is now 2.22 Å away), and lies 0.4 Å off the site, and one F atom has moved 0.9 Å towards the defect's site. At a charge of +3, it has 2 F at 1.65 Å, where F had 1 Si at 1.69 Å (of which 1 Si is now 2.57 Å away), and lies 1.1 Å off the site, and 2 F atoms have moved 1.3 to 1.4 Å towards the defect's site.", "Formation energy, not settled: 2.63 eV with the Fermi level in mid-gap (−4.89 eV at the valence-band top and −2.11 eV at the conduction-band bottom), under the conditions of growth that favour the defect most, with chemical potentials, counted from the elements at 0 K, of 0.00 eV for S and −3.82 eV for F, in equilibrium with elemental S, solid BaSi₂S₅ (structure by analogy) and solid Ba₂SiS₄ from the Materials Project. Where the energy is below zero, the defect would form until it had moved the Fermi level.", "At a charge of −1 the defect can capture a hole from the valence-band top, which frees 5.42 eV. Its luminescence isn't settled, since its levels aren't, so these numbers are only for information. The atoms then move, by 4.8 amu^½ Å in mass-weighted distance, and give 1.47 eV to phonons, so the emission peaks at 3.95 eV. Of that relaxation, 0.67 eV is the correction for the cell's size, mostly for the ions' polarisation beyond it. The motion and its forces are only those within the cell. By the forces that set off that motion, the phonons' mean energy is 55 meV, and so the Huang–Rhys factor is 27. That makes the band 0.67 eV wide at half its height in the cold, and 0.75 eV at 300 K. The two states' parabolas cross 2.7 eV up, which is the classical barrier to capture without light. Any error in HSE06's gap passes into these energies.", "At a charge of +3 at least one starting structure didn't settle, or rearranged the whole cell, and is left out.", "These further numbers aren't settled. A state at a charge of +2 isn't counted, since the whole cell rearranged. If it is counted, then by r²SCAN's own states, at +3, +2, +1, 0 and −1, (+3/+2) lies 1.86 eV above the valence-band top, and (+2/+1) lies 2.33 eV above the valence-band top.", "No charge more positive than +3 was calculated, though it may reach one, so a level may be missing, and the formation energy too high. Only the nearest neighbours are listed, so longer bonds may be left out."]}, "run_times": {"this_property": ["Our DFT code, r²SCAN single point (8 atoms, 100 k-points): 5 s on 4 vCPUs (AMD EPYC).", "Our DFT code, HSE06 single point (8 atoms, 54 k-points): 10 s on 16 vCPUs (AMD EPYC).", "Our DFT code, r²SCAN single point with band energies (8 atoms, 160 k-points, bands at 4 k-points): 6 s on 4 vCPUs (AMD EPYC).", "Our DFT code, r²SCAN DFPT Γ-point phonons, permittivity and Born charges with their ground state (8 atoms, 100 k-points, further k-points of its own for the field's response): 11 s on 16 vCPUs (AMD EPYC).", "pydefect, finite-size charge corrections, 18 runs: 2 to 3 s each on 4 vCPUs (AMD EPYC), summing to 42 s.", "Its runs, timed or not, include those on the perfect crystal, and any on an element, but not those behind its hull of competing phases."]}}